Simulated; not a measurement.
{"formula": "Ba2MnSbSe5", "space_group": "Cmc2_1", "property": "orbital make-up of the electronic states", "method": {"name": "r²SCAN+rVV10, with Löwdin's projections of the states", "program": "our DFT code", "known_error": "In our tests on 61 crystals, our DFT code and VASP agreed within 0.05 eV on a centre and 1 point on a share nine times in ten, but another choice of orbitals often changes a share by 10 to 60% of itself, and typically moves a centre by 0.1 eV, or by 0.3 for an early metal's d and 0.7 for a metal's p."}, "notes": ["Our DFT code projects the states on free atoms' orbitals, made orthogonal by Löwdin's method, and our own script averages over energy, so counts and shares are approximate.", "A shell's centre is the mean energy of the middle 80% of its filled states, over all its element's atoms, and its marks are the means around their 10% and 90% points. Its count includes its share of the bonds, so a formally empty shell has one too.", "Energies are from the Fermi level, and states are counted down to −12 eV, or −17 for Ba 5p, Sb 5s, Sb 5p and Se 4p. A shell may have gaps between its marks, so its centre is a mean and needn't be a level. Weight in a distant band can pull a mark far out, and the centre too.", "Densities of states are of both spins, and are converged to about 5%, except beside narrow peaks and in dips. Those at the Fermi level are averaged over about 0.1 eV, so beside a steep edge they take in its tail.", "The rest of the states lies in shells that aren't named, such as most elements' outer s, or in no orbital, as between the atoms. Most metals' empty p shells aren't projected on, so their neighbours' counts and shares take in part of that weight.", "The empty d shell of Ba is projected on for the shares, and not for the counts.", "The d shell of Ba is wide enough to take in part of the neighbours' states, so its weight at the Fermi level can be too high.", "These states are calculated without spin–orbit coupling, which would split Ba 5p, Sb 5p and Se 4p.", "The remaining notes are on the crystal's structure and ground state.", "Without a U, r²SCAN+rVV10 can turn an insulating sulfide or selenide with moments into a metal, as r²SCAN did GaV₄S₈ in our tests, though most such metals had no gap in HSE06 either.", "r²SCAN+rVV10 can give a metal moments that are too large, or that the real one lacks, and can choose the wrong order."], "values": {"filled_shells": {"Ba 5p": {"electrons_per_atom": 6.0, "centre_eV": -12.51, "lower_mark_eV": -13.3, "upper_mark_eV": -11.6}, "Mn 3d": {"electrons_per_atom": 5.3, "centre_eV": -2.93, "lower_mark_eV": -4.0, "upper_mark_eV": -1.0}, "Sb 5s": {"electrons_per_atom": 1.9, "centre_eV": -8.24, "lower_mark_eV": -12.8, "upper_mark_eV": -0.9}, "Sb 5p": {"electrons_per_atom": 2.4, "centre_eV": null, "lower_mark_eV": null, "upper_mark_eV": -2.1}, "Se 4p": {"electrons_per_atom": 5.0, "centre_eV": -2.09, "lower_mark_eV": -4.1, "upper_mark_eV": -0.7}}, "states_at_the_fermi_level_per_eV_per_atom": 0.41, "mean_states_per_eV_per_atom_in_ranges_from_the_fermi_level": {"−1.5 to 0 eV": 0.77, "−0.3 to 0 eV": 0.46, "0 to 0.3 eV": 0.25, "0 to 1.5 eV": 0.077}, "shares_at_the_fermi_level_percent": {"Se 4p": 71, "Mn 3d": 16, "Sb 5s": 5, "Ba 5d": 4, "Sb 5p": 1, "the rest": 3}, "states_at_the_fermi_level_per_eV_per_atom_of_its_element": {"Ba 5d": 0.066, "Mn 3d": 0.58, "Sb 5s": 0.17, "Sb 5p": 0.044, "Se 4p": 0.52}}, "structure": {"cell": {"a": 4.326, "b": 18.54, "c": 13.016}, "sites": [["Ba", "4a", 0, 0.1146, 0], ["Ba", "4a", 0, 0.1293, 0.3651], ["Mn", "4a", 0, 0.4487, 0.2653], ["Sb", "4a", 0, 0.2052, 0.662], ["Se", "4a", 0, 0.0259, 0.6822], ["Se", "4a", 0, 0.2902, 0.0201], ["Se", "4a", 0, 0.3168, 0.3154], ["Se", "4a", 0, 0.3451, 0.6808], ["Se", "4a", 0, 0.4928, 0.9304]], "relaxed_in": "r²SCAN+rVV10", "starting_structure": "a calculated one from the Alexandria database"}, "ground_state": {"method": "r²SCAN+rVV10", "program": "our DFT code", "energy_above_hull_meV_per_atom": 52, "magnetic_order": "ferromagnetic"}, "notes_on_the_results": {"notes": ["Part of Sb 5p lies far down, among the s bands, which pull its lower mark down to −10.8 eV, and can pull its centre too, which comes out at −4.08 eV, so neither is given as a value.", "Within 1.5 eV of the Fermi level the density of states, per eV and atom and averaged over about 0.1 eV, is highest (1.44) at the lower end of that range. Unaveraged, it is under 0.002, as in a gap or a very light band, from about +0.93 to +1.38 eV."]}, "run_times": {"this_property": ["Our DFT code, r²SCAN+rVV10 single point with density of states, 2 runs (18 atoms, 243 k-points, 1,280-point k-mesh for the density of states, spin-polarised): 16 to 17 min each on 16 vCPUs (AMD EPYC).", "Of these, the runs added for the analysis of the shells (methods run: r²SCAN+rVV10) used 4.6 vCPU-hours.", "Of these, the runs added for the analysis of the Fermi level (methods run: r²SCAN+rVV10) used 4.3 vCPU-hours.", "A calculation may also rest on runs that weren't added for it."]}}